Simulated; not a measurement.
{"formula": "Li5TaO5", "space_group": "C2/m", "property": "point defect", "of": {"defect": "interstitial Li"}, "method": {"name": "HSE06 supercell at one k-point, with the atoms held where r²SCAN left them after a search in PBEsol, and corrected for its size", "program": "VASP 6.6.1, with our DFT code for the band gap and the permittivities, and pydefect 0.10.1 for the correction", "known_error": "This sort of defect wasn't checked systematically, but donors' levels deeper than 0.1 eV were 0.3 eV from measured ones on average, and anion vacancies' 0.5 eV."}, "notes": ["Charges from +1 to −1 were calculated, in a supercell of 88 atoms whose images lie 9.7 Å apart. There, at one mean-value k-point, away from Γ, VASP relaxed six defect structures with PBEsol, and then, with r²SCAN, the best at each charge that the defect held. A relaxation stops, often at its first step in the second functional, once it is predicted to gain under 4 meV more in the first or 8 meV in the second, and that gain is counted. One that runs out of steps may have up to 50 meV left. The size correction (after Kumagai and Oba) uses a static permittivity of 12 to 33 by axis.", "Only its likeliest places were calculated, so a lower one may have been missed. Only the nearest neighbours are listed, so longer bonds may be left out.", "In such a compound of Ta, HSE06's gap may be too wide as well as too narrow, and the levels' depths err with it.", "The remaining notes are on the crystal's structure and ground state.", "In a wide-gap oxide of Ti, V, Nb, Ta, Mo or W, the gap in r²SCAN is typically 0 to 15% below the measured edge of absorption, by our tests."], "caution": "Some of these results are doubtful; see the notes after them.", "structure": {"cell": {"a": 9.709, "b": 3.993, "c": 5.794, "beta": 108.64}, "sites": [["Li", "2a", 0, 0, 0], ["Li", "4i", 0.2856, 0, 0.1535], ["Li", "4i", 0.3081, 0, 0.6393], ["Ta", "2c", 0, 0, 0.5], ["O", "2d", 0, 0.5, 0.5], ["O", "4i", 0.1459, 0, 0.3265], ["O", "4i", 0.1569, 0, 0.8177]], "relaxed_in": "r²SCAN", "starting_structure": "a calculated one from the Materials Project"}, "values": {"host_band_gap_eV": 5.37, "stable_charges": [1, 0], "further_charges_may_be_stable": true, "transition_levels": [{"charges": "+1/0", "above_valence_band_eV": null, "below_conduction_band_eV": null}]}, "ground_state": {"method": "r²SCAN", "program": "our DFT code", "energy_above_hull_meV_per_atom": 4, "magnetic_order": "none"}, "notes_on_the_results": {"notes": ["VASP then ran HSE06 on two of the defect's structures and on the perfect cell, with the atoms held. Those are the states that were stable in r²SCAN or might become so, and the hybrid hasn't tested any other charge. The valence-band top is the perfect cell's highest level, moved by r²SCAN's step from its k-point to the true top, and the gap of 5.4 eV is HSE06's by our DFT code. These values leave out spin–orbit coupling, which narrows the ground state's gap by 0.05 eV.", "As the Fermi level rises through the gap, the defect's charge goes from +1 to 0. (+1/0) isn't settled: at a charge of 0, the study in r²SCAN, with self-interaction taken out, traps its electron, and the hybrid binds it less than that study does, and by under 0.6 eV if at all, on a structure from that study. It isn't known whether the defect can turn negative.", "Counting from the valence-band top, the study from r²SCAN's energies, in the same gap, has (+1/0) at 4.62 eV. That study's energy at a charge of 0 isn't plain r²SCAN's, whose self-interaction tends to spread a carrier. The trapped electron's energy is taken from its orbital, as calculated in the same structure without that carrier.", "At a charge of +1, it has 3 O at 1.84 to 1.90 Å and 4 Li at 2.07 to 2.23 Å.", "With self-interaction taken out, the study in r²SCAN traps an electron 0.75 eV from the conduction-band bottom, at a charge of 0. Methods can differ by half an eV or more on such a carrier, even on one structure.", "These further numbers aren't settled. A state at a charge of 0 isn't counted, since a carrier is bound less than in r²SCAN with its self-interaction taken out. If it is counted, then by HSE06's own states, at +1 and 0, (+1/0) lies 0.26 eV below the conduction-band bottom. The energy of so spread an electron depends on the cell. At its one k-point, the perfect crystal's lowest empty level lies 0.07 eV above the conduction-band bottom, and the electron gains up to 0.15 eV by exchange with itself.", "No starting structure put a second electron into the first one's distortion, so a state with two may lie lower than any here, which would deepen its level or add one.", "The remaining notes are on the crystal's structure and ground state.", "Learned potentials relaxed some other structures of this formula and put them higher, and DFT didn't calculate them, so one may still be lower."]}, "run_times": {"this_property": ["Our DFT code, r²SCAN single point (11 atoms, 100 k-points): 6 s on 4 vCPUs (AMD EPYC).", "Our DFT code, HSE06 single point with band energies (11 atoms, 50 k-points, bands at 5 k-points): 25 s on 16 vCPUs (AMD EPYC).", "Our DFT code, r²SCAN single point with band energies (11 atoms, 240 k-points, bands at 4 k-points): 8 s on 4 vCPUs (AMD EPYC).", "Our DFT code, r²SCAN DFPT Γ-point phonons, permittivity and Born charges with their ground state (11 atoms, 100 k-points, further k-points of its own for the field's response): 19 s on 16 vCPUs (AMD EPYC).", "pydefect, finite-size charge corrections, 14 runs: 2 to 5 s each on 4 vCPUs (AMD EPYC), summing to 46 s.", "Its runs, timed or not, include those on the perfect crystal, and the semilocal search for the defect's structures."]}}